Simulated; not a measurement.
{"formula": "Ba5ScSe6", "space_group": "C2/m", "property": "plasma frequency and Fermi velocity", "method": {"name": "r²SCAN+rVV10", "program": "The DFT code and BoltzTraP2 26.3.1", "known_error": "In our tests on 28 metals, its plasma frequencies missed the measured ones by 13% in the median and were mostly too high, most of all in the magnets Fe and FeSn, at 1.7 and 2.6 times the measured."}, "notes": ["BoltzTraP2 interpolated the bands from 165 irreducible k-points. The sums over the Fermi surface are at 300 K, without spin–orbit coupling. The plasma frequency is Drude's, unscreened. All electrons are taken to have one mean free path λ, which isn't calculated. Correlations that make electrons heavier are left out."], "structure": {"cell": {"a": 7.846, "b": 13.549, "c": 7.807, "beta": 109.67}, "sites": [["Ba", "2a", 0, 0, 0], ["Ba", "4g", 0, 0.3277, 0], ["Ba", "4h", 0, 0.1653, 0.5], ["Sc", "2d", 0, 0.5, 0.5], ["Se", "4i", 0.2802, 0, 0.7314], ["Se", "8j", 0.2249, 0.3503, 0.7268]], "relaxed_in": "r²SCAN+rVV10", "starting_structure": "a calculated one from the Alexandria database"}, "values": {"plasma_frequency_eV": 2.03, "rms_fermi_velocity_1e5_m_per_s": 4.41, "resistivity_times_mean_free_path_1e-16_ohm_m2": 54.0, "lowest_plasma_frequency_eV": 1.79, "highest_plasma_frequency_eV": 2.4, "resistivity_times_mean_free_path_along_best_axis_1e-16_ohm_m2": 40.1, "resistivity_times_mean_free_path_along_worst_axis_1e-16_ohm_m2": 66.3}, "ground_state": {"method": "r²SCAN+rVV10", "program": "dft", "energy_above_hull_meV_per_atom": 88, "magnetic_order": "none"}, "notes_on_the_results": {"notes": ["The plasma frequency is 2.40 eV at 10° from [101], 1.85 at 10° from [10−1] and 1.79 along b, with a root mean square of 2.03. On their own k-mesh, these sums have 0.26 states per eV and atom at the Fermi level.", "The resistivity times λ is 40.1 × 10⁻¹⁶ Ω m² at 11° from [101], 64.2 at 11° from [10−1] and 66.3 along b, with a harmonic mean of 54.0.", "The remaining notes are on the crystal's structure and ground state.", "The ground state's Fermi level lies about 0.5 eV above a gap of about 2.0 eV, with 1 electron between them for every 12 atoms."]}, "run_times": {"this_property": ["r²SCAN+rVV10 single point with band energies, 3 runs (12 atoms, 5×5×5 k-mesh): from 23 s (bands at 165 k-points) to 38 s (bands at 320 k-points) on 16 vCPUs (Intel Xeon), summing to 90 s.", "BoltzTraP2, band interpolation and Boltzmann transport, 2 runs (12 atoms, 3 bands): 3 s (64 irreducible k-points) and 3 s (165 irreducible k-points) on 4 vCPUs (AMD EPYC).", "Together these used 24 vCPU-minutes."]}}